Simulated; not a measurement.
{"formula": "Ca3Cu6P5", "space_group": "Pmmn", "property": "orbital make-up of the electronic states", "method": {"name": "r²SCAN, with Löwdin's projections of the states", "program": "our DFT code", "known_error": "In our tests on 61 crystals, our DFT code and VASP agreed within 0.05 eV on a centre and 1 point on a share nine times in ten, but another choice of orbitals often changes a share by 10 to 60% of itself, and typically moves a centre by 0.1 eV, or by 0.3 for an early metal's d and 0.7 for a metal's p."}, "notes": ["Our DFT code projects the states on free atoms' orbitals, made orthogonal by Löwdin's method, and our own script averages over energy, so counts and shares are approximate.", "A shell's centre is the mean energy of the middle 80% of its filled states, over all its element's atoms, and its marks are the means around their 10% and 90% points. Its count includes its share of the bonds, so a formally empty shell has one too.", "Energies are from the Fermi level, and states are counted down to −12 eV, or −17 for P 3p. A shell may have gaps between its marks, so its centre is a mean and needn't be a level. Weight in a distant band can pull a mark far out, and the centre too.", "Densities of states are of both spins, and are converged to about 5%, except beside narrow peaks and in dips. Those at the Fermi level are averaged over about 0.1 eV, so beside a steep edge they take in its tail.", "The rest of the states lies in shells that aren't named, such as most elements' outer s, or in no orbital, as between the atoms. Most metals' empty p shells aren't projected on, so their neighbours' counts and shares take in part of that weight.", "The empty d shell of Ca is projected on for the shares, and not for the counts.", "The d shell of Ca is wide enough to take in part of the neighbours' states, so its weight at the Fermi level can be too high."], "structure": {"origin_choice": 2, "cell": {"a": 3.827, "b": 11.735, "c": 9.919}, "sites": [["Ca", "2a", 0.25, 0.25, 0.2481], ["Ca", "4e", 0.25, 0.5921, 0.2486], ["Cu", "2b", 0.25, 0.75, 0.4962], ["Cu", "2b", 0.25, 0.75, 0.9872], ["Cu", "4e", 0.25, 0.0812, 0.006], ["Cu", "4e", 0.25, 0.5654, 0.6159], ["P", "2a", 0.25, 0.25, 0.8765], ["P", "4e", 0.25, 0.1201, 0.5122], ["P", "4e", 0.25, 0.5792, 0.8522]], "relaxed_in": "r²SCAN", "starting_structure": "a calculated one from the Alexandria database"}, "values": {"filled_shells": {"Cu 3d": {"electrons_per_atom": 9.7, "centre_eV": -3.41, "lower_mark_eV": -4.8, "upper_mark_eV": -2.0}, "P 3p": {"electrons_per_atom": 4.4, "centre_eV": -3.52, "lower_mark_eV": -6.0, "upper_mark_eV": -0.7}}, "states_at_the_fermi_level_per_eV_per_atom": 0.3, "mean_states_per_eV_per_atom_in_ranges_from_the_fermi_level": {"−1.5 to 0 eV": 0.46, "−0.3 to 0 eV": 0.32, "0 to 0.3 eV": 0.25, "0 to 1.5 eV": 0.19}, "shares_at_the_fermi_level_percent": {"P 3p": 55, "Cu 3d": 25, "Ca 3d": 10, "the rest": 11}, "states_at_the_fermi_level_per_eV_per_atom_of_its_element": {"Ca 3d": 0.14, "Cu 3d": 0.17, "P 3p": 0.45}}, "ground_state": {"method": "r²SCAN", "program": "our DFT code", "energy_above_hull_meV_per_atom": 36, "magnetic_order": "none"}, "notes_on_the_results": {"notes": ["Within 1.5 eV of the Fermi level the density of states, per eV and atom and averaged over about 0.1 eV, is highest (0.58) at the lower end of that range. Within 1.5 eV of the Fermi level it is lowest (0.15) at +0.60 eV."]}, "run_times": {"this_property": ["Our DFT code, r²SCAN single point with density of states, 2 runs (28 atoms, 108 k-points, 714-point k-mesh for the density of states): 3.0 to 3.4 min each on 16 vCPUs (Intel Xeon).", "Of these, the runs added for the analysis of the shells (methods run: r²SCAN) used 48 vCPU-minutes.", "Of these, the runs added for the analysis of the Fermi level (methods run: r²SCAN) used 54 vCPU-minutes.", "A calculation may also rest on runs that weren't added for it."]}}